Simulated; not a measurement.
{"formula": "BaSiO3", "space_group": "C2/c", "property": "electronic permittivity and Born charges", "method": {"name": "HSE06 perturbation theory, with the ions held, on the structure from r²SCAN", "program": "dft", "known_error": "In our tests of HSE06 on 19 crystals without moments, the electronic permittivity was typically 2% from the measured one, and at worst 35% too low."}, "notes": ["The indices and the reflectance, at normal incidence, hold well below the gap and above the vibrations, and the polarisability is by Clausius and Mossotti's relation. A single permittivity is a mean over directions, and the single index and the reflectance follow from the mean electronic permittivity. The principal indices are listed lowest first, and the birefringence is their spread.", "Tensors have x along a and y in the plane of a and b, and a Born tensor is that of the atom at its site's listed position, with a row for each direction of the field. An element's sites are numbered in the structure's order.", "The structure's stability wasn't tested in HSE06.", "The remaining notes are on the crystal's structure and ground state.", "The gap in r²SCAN is typically 20 to 30% too narrow, by our tests."], "values": {"electronic_permittivity": 2.62, "refractive_index": 1.62, "principal_refractive_indices": [1.607, 1.607, 1.64], "birefringence": 0.033, "reflectance_below_the_gap": 0.056, "electronic_polarisability_Å3_per_formula_unit": 7.16, "electronic_permittivity_tensor": [[2.58, 0, 0], [0, 2.58, 0], [0, 0, 2.69]], "born_charges_e": [{"site": "Ba1", "mean": 2.61, "tensor": [[2.78, -0.26, 0.2], [-0.27, 2.45, -0.11], [0.11, -0.05, 2.6]]}, {"site": "Ba2", "mean": 2.61, "tensor": [[2.54, -0.12, -0.07], [-0.12, 2.69, -0.05], [-0.04, -0.03, 2.61]]}, {"site": "Si1", "mean": 2.96, "tensor": [[2.64, 0, 0], [0, 2.93, 0], [0.01, 0, 3.3]]}, {"site": "Si2", "mean": 2.95, "tensor": [[2.85, -0.12, -0.02], [-0.13, 2.7, 0], [0, 0, 3.29]]}, {"site": "O1", "mean": -1.85, "tensor": [[-2.65, 0, 0.03], [0, -1.26, 0], [0.01, 0, -1.65]]}, {"site": "O2", "mean": -1.87, "tensor": [[-1.53, 0, -0.01], [0.02, -1.95, 0.51], [-0.02, 0.45, -2.12]]}, {"site": "O3", "mean": -1.85, "tensor": [[-1.61, -0.6, 0.01], [-0.6, -2.3, 0.02], [0.01, 0, -1.66]]}, {"site": "O4", "mean": -1.83, "tensor": [[-1.79, 0.18, 0.43], [0.18, -1.59, -0.25], [0.38, -0.22, -2.12]]}, {"site": "O5", "mean": -1.87, "tensor": [[-1.85, 0.17, -0.45], [0.18, -1.62, 0.26], [-0.4, 0.23, -2.14]]}]}, "measured": ["Measured on BaSiO3 (amorphous): refractive index 1.646 (at 589 nm).", "Measured on BaSiO3 (P212121): refractive index 1.67."], "structure": {"cell": {"a": 12.977, "b": 7.513, "c": 11.343, "beta": 111.82}, "sites": [["Ba", "4c", 0.25, 0.25, 0], ["Ba", "8f", 0.0879, 0.2376, 0.4991], ["Si", "4e", 0, 0.8208, 0.25], ["Si", "8f", 0.1188, 0.463, 0.2466], ["O", "4e", 0, 0.3796, 0.25], ["O", "8f", 0.0448, 0.0763, 0.8826], ["O", "8f", 0.101, 0.316, 0.748], ["O", "8f", 0.125, 0.4121, 0.1128], ["O", "8f", 0.2145, 0.4122, 0.379]], "relaxed_in": "r²SCAN", "starting_structure": "a calculated one from the Alexandria database"}, "ground_state": {"method": "r²SCAN", "program": "dft", "energy_above_hull_meV_per_atom": 0, "magnetic_order": "none"}, "run_times": {"this_property": ["HSE06 single point (30 atoms, 9 k-points): 23 s on 16 vCPUs (AMD EPYC).", "HSE06 DFPT permittivity and Born charges with their ground state (30 atoms, 9 k-points, further k-points of its own for the field's response): 66 s on 32 vCPUs (AMD EPYC).", "Together these used 41 vCPU-minutes."]}}